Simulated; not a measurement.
{"material": "amorphous Si₈₆N₁₄ at 2.344 g/cm³", "nominal_atomic_percent": {"N": 14.0, "Si": 86.0}, "how_its_cells_were_made": "Learned potentials (NEPs) cooled 6 melts of about 100 atoms (starting temperature 2700 to 3000 K) at 4.9 to 79 K/ps, at the stated density. Of several coolings of each, the amorphous one of lowest energy was annealed by the learned potential PET-MAD. The amorphous ones were 6 from NEP89. VASP, in r²SCAN+rVV10 without spin, then relaxed each glass's atoms at 0 K. Springs hindered gas molecules from forming while it was hot. The density is an input. So fast a quench leaves far more dangling bonds than a real film has, and the composition may really crystallise or unmix.", "cell": "Number 2 of 6. One cell's values scatter about the glass's.", "atoms_in_the_cell": {"N": 14, "Si": 86}, "structure": {"method": "A learned potential's quench, last relaxed in r²SCAN+rVV10 by our DFT code.", "cubic_cell_side_angstrom": 12.276, "positions_angstrom": {"N": [[10.11, 11.16, 8.54], [5.84, 0.06, 5.29], [9.05, 4.74, 10.68], [6.41, 0.08, 2.23], [5.69, 11.85, 11.6], [10.67, 11.58, 1.54], [9.67, 12.26, 11.11], [7.13, 2.69, 3.03], [5.33, 9.96, 1.5], [8.79, 3.96, 1.09], [8.67, 1.16, 1.12], [9.68, 9.37, 10.82], [4.33, 1.51, 3.33], [8.01, 10.7, 0.5]], "Si": [[6.68, 11.62, 8.12], [11.17, 0.49, 2.84], [0.19, 9.1, 4.71], [9.61, 2.53, 0.53], [10.25, 8.61, 4.39], [6.74, 1.05, 6.47], [10.6, 8.12, 2.08], [8.86, 10.39, 5.13], [5.48, 10.81, 6.24], [2.64, 2.91, 7.8], [4.91, 6.6, 4.91], [11.22, 4.26, 8.1], [2.03, 3.27, 10.74], [3.4, 9.73, 7.0], [3.09, 7.87, 11.6], [8.23, 6.58, 6.83], [2.67, 4.02, 5.71], [4.89, 4.27, 4.99], [6.56, 8.7, 10.2], [8.73, 10.48, 7.63], [4.16, 8.67, 1.24], [11.72, 2.45, 1.59], [1.49, 7.32, 3.94], [6.17, 3.3, 6.65], [0.12, 6.58, 2.13], [10.27, 6.62, 5.66], [3.72, 7.36, 6.8], [1.88, 3.82, 3.56], [4.74, 6.75, 2.53], [8.63, 7.3, 1.0], [1.53, 1.34, 1.1], [3.26, 10.79, 9.12], [10.04, 4.61, 4.29], [0.91, 0.19, 4.2], [2.04, 4.9, 9.09], [1.06, 10.47, 3.03], [0.96, 9.77, 6.78], [2.88, 9.04, 3.12], [8.33, 5.2, 12.2], [0.55, 12.07, 6.57], [6.72, 9.46, 4.77], [4.69, 3.99, 1.1], [8.27, 3.43, 9.7], [8.24, 9.19, 11.85], [10.39, 10.9, 10.26], [5.98, 5.02, 11.74], [10.18, 8.02, 9.69], [10.76, 0.3, 7.67], [1.15, 1.26, 10.02], [5.01, 6.89, 10.59], [5.26, 0.06, 3.61], [1.85, 12.06, 11.66], [3.38, 2.37, 0.13], [5.5, 10.88, 10.07], [8.15, 4.15, 2.73], [12.18, 6.26, 7.17], [11.7, 10.15, 1.31], [4.99, 10.08, 3.27], [0.2, 10.46, 11.36], [8.2, 8.29, 8.43], [0.49, 5.05, 10.93], [9.15, 1.25, 6.24], [6.36, 11.21, 0.88], [4.77, 3.66, 8.43], [1.63, 6.28, 0.33], [10.5, 5.53, 10.05], [9.7, 1.71, 10.62], [9.27, 11.93, 0.52], [7.1, 7.18, 4.88], [7.14, 6.33, 2.67], [1.89, 6.2, 5.95], [3.0, 5.26, 1.97], [0.09, 8.26, 8.54], [8.07, 4.3, 7.45], [1.72, 9.17, 10.14], [11.96, 4.35, 2.94], [11.44, 2.05, 9.15], [9.89, 3.45, 6.3], [9.27, 0.26, 4.18], [5.36, 2.98, 3.09], [6.03, 3.09, 10.33], [2.2, 0.56, 8.08], [5.06, 1.18, 11.43], [7.75, 1.12, 2.58], [4.13, 5.92, 8.65], [2.54, 1.61, 3.19]]}}, "density": {"method": "It's an input.", "g_per_cm3": 2.34}, "pressure": {"method": "The static pressure at that density, in r²SCAN+rVV10 by our DFT code.", "known_error": "It was within 1.5 GPa of VASP's in 19 films. It depends on the quench, and isn't a prediction of a deposited film's stress.", "gpa": -2.0}, "thermal_conductivity": {"method": "Calculated by the harmonic theory of Allen and Feldman, in r²SCAN+rVV10 without spin, by our plane-wave PAW DFT code. That relaxed the cell's atoms again at its volume, to 0.003 eV/Å, and found its force constants by perturbation theory, at 500 eV and the k-point (¼, ¼, ¼). They were interpolated to 4×4×4 wavevectors, with the long-ranged forces of the Born charges. A mode's diffusivity sums its couplings to the others by the heat flux, and we gave that sum's delta function a Gaussian's standard deviation of 1.2 meV, which is four spacings of the lower half of the modes. The modes have Bose–Einstein statistics, and the structure is frozen at every temperature. Anharmonicity, the long free paths of sound waves, any electrons' heat and a film's interfaces are left out.", "known_error": "It failed its check, and can read far too low. For 17 films of silicon nitride, silicon and carbon at room temperature, it gave a median 0.7 of the measured value, and 0.4 to 1.0 for eight in ten. It told them apart no better than one constant does. Hydrogenated silicon came out at a third of the measured value, and a bulk diamond-like carbon at under a tenth. Three carbon films read 0.8 to 1.5 at room temperature, and 0.4 to 0.9 at 100 K.", "cautions": ["Some of these results are doubtful; see the notes after them."], "at_300_k_w_per_m_k": 0.808, "along_x_y_and_z_at_300_k_w_per_m_k": [0.779, 0.857, 0.788], "by_temperature_w_per_m_k": {"100 K": 0.451, "150 K": 0.615, "200 K": 0.713, "250 K": 0.771, "300 K": 0.808, "400 K": 0.849, "500 K": 0.871, "600 K": 0.883}, "notes_on_the_results": {"cautions": ["In this cell, halving or doubling the Gaussian changes the value at 100 K by 16%."]}}, "dielectric_response": {"method": "Perturbation theory in r²SCAN+rVV10 by our DFT code, on a shifted 2×2×2 mesh, with the ions' part from the harmonic modes at Γ. One soft mode can dominate that part in a cell.", "known_error": "These weren't checked against measurements, and defect levels in a quenched cell's gap can inflate them. In 16 cells the electronic constant was a median 7% above that of a method in VASP, and the static one 11%.", "electronic_dielectric_constant": 14.8, "static_dielectric_constant": 16.6, "mean_born_charges_e": {"N": -3.51, "Si": 0.57}}, "run_times": ["r²SCAN+rVV10 relaxation, perturbation theory with a field and Allen–Feldman sums in our DFT code (100 atoms): 882 s on 16 vCPUs (AMD EPYC)."]}